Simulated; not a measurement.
{"title": "GaF₃ leaving (*F)(*PH)GaF₂, on bare GaP(110) (after 3 HF)", "sort": "desorption of a product", "process": "chemical etching, by neutral molecules or atoms in a vacuum, with no ions, light or solvent", "equation": "(*F)(*PH)GaF₂ → the surface without it + GaF₃(g)", "notation": "A star marks an atom that is bound to the rest of the solid, a dot a dangling bond, and (g) one molecule or atom in the gas.", "surface": "bare GaP(110). The surface had already been through *Ga + *P + HF(g) → *Ga–F + *P–H. Then came *GaF + *P + HF(g) → *GaF–F + *P–H. Then came *GaF₂ + *P + HF(g) → *GaF₂–F + *P–H. Each earlier step gave the lowest such product that a search found, whatever its barrier. A freer search of one of those steps ended with another bond broken, and the search for this step didn't start from that form, whatever its energy.", "series": [{"series": "A surface atom desorbs with its end groups (the earlier steps: 3 × HF on one cation; what leaves with it: F₃)", "what_changes": "the surface and its site", "here": "bare GaP(110); Ga"}, {"series": "A surface atom desorbs with its end groups (the surface: bare GaP(110); the earlier steps: 3 × HX on one Ga; what leaves with it: X₃; the atom: Ga)", "what_changes": "the halogen X", "here": "F"}], "method": {"slab": "The slab was cut from the bulk crystal, with 5 atomic layers and a bare, relaxed back. The lowest 2 are held. For this record DFT relaxed all but the 24 held atoms of the slab's 66 (Ga₃₀P₃₀H₃F₃), in a periodic cell of 11.53 by 10.87 Å at 90° (1.25 nm²) that is 25 Å high.", "dft": "Plane-wave PAW DFT, with a cutoff of 570 eV (around which the plane waves fade out), a 2×2 mesh of k-points shifted from Γ by 0.5 and 0.5 of a step, Gaussian smearing of 0.01 eV and a dipole correction. Each gas is one molecule in a box, at the same cutoff. Structures were converged on r²SCAN+rVV10's own forces, to 0.03 eV/Å unless a doubt says otherwise, by our optimiser, in which a learned potential only chooses the next point. Each energy is then a single point with a search for lower electronic states, magnetic ones included. The values in HSE06-D3(BJ), rev-vdW-DF2, RPBE and ωB97M-V are such single points on r²SCAN+rVV10's structures, and not those methods' own minima or saddles. RPBE has no dispersion term, so can put a state that dispersion binds, as it does a large adsorbed molecule, far too high.", "search": "Paths were searched with the potential PET-MAD (PET-MAD-S 1.6, learned from r²SCAN without spin), with D3(BJ) added. From 1 choice of reacting atoms it relaxed 96 poses with the bonds half made, tried to climb from 2 of them to saddles, and drove the bonds from 10 other starts, and found 12 paths, repeats included. 3 of the lowest paths were then tried in DFT. The record gives the lowest, preferring those without side reactions. Each saddle has a negative curvature in DFT, and was followed down on both sides. A lower path, or another reaction altogether, may exist. Beside those counts, a second search from 22 new starts, with another learned potential, offered DFT one further path. The path that is given came from it. The lowest product was also sought by a second search, from new starts.", "zero_point_terms": "They are harmonic, from the vibrations of 10 atoms at and around the reacting bonds, with all the others held.", "warnings": "The optimiser's points go through the program's interface for dynamics, which can warn of a trajectory's energy whenever the search jumps to an unrelated structure. A real change of electronic state at a given structure shows against its single point, and is then listed as a doubt."}, "known_errors": ["This sort of step hasn't been checked against measurements. Where 17 saddles from the same search were set against experiments, mostly for small molecules on silicon and metals, r²SCAN+rVV10's energy from the gas was off by 0.38 eV on average (70% of their mean size), and too low in 16.", "In a random 44 steps with a whole barrier, a harder search from another seed moved that by a mean 0.04 eV (3%), and lowered no highest saddle by over 0.05 eV, but in two it found only a barrier 0.3 or 0.5 eV (5 or 48%) higher. Of eight with a partial or stray path, it lowered one by 1.05 eV (75% of those barriers' mean). Of 11 with no barrier, it gave a saddle in one. ", "Energies are electronic ones, extrapolated to no smearing, with no zero-point, thermal or entropy terms and no spin–orbit coupling. They hold for this slab and coverage, and the slab's size wasn't varied for this case.", "A surface that earlier steps prepared may not be in its lowest form. "], "reacting_bonds": {"mechanism_searched": "The reacting Ga atom and its F₃ are drawn away from every atom that holds them. They may rest on others before they desorb.", "site_and_mechanism": "directly", "bonds_to_break": ["Ga49–P59", "F65–Ga53"]}, "outcome": "One saddle was found on the path. The step's largest rise is from the surface before the step to the products apart. The group first moves to another site (Ga49–P55 and Ga51–F61 formed), so the saddles are those of that move, and not of its leaving.", "values": [{"quantity": "barrier, for a move to another site", "definition": "The energy of the saddle less that of the surface before the step.", "eV": {"r²SCAN+rVV10": 0.6, "HSE06-D3(BJ)": 0.55, "rev-vdW-DF2": 0.55, "RPBE": 0.66, "ωB97M-V": 0.68}, "agreement": "The slab's 4 methods with dispersion span 0.13 eV, or 22% of r²SCAN+rVV10's value.", "zero_point_term_to_add_eV": {"r²SCAN+rVV10": -0.02}}, {"quantity": "reverse barrier, for a move to another site", "definition": "The energy of the saddle less that of the path's end.", "eV": {"r²SCAN+rVV10": 0.54, "HSE06-D3(BJ)": 0.5, "rev-vdW-DF2": 0.5, "RPBE": 0.62, "ωB97M-V": 0.63}, "agreement": "The slab's 4 methods with dispersion span 0.13 eV, or 24% of r²SCAN+rVV10's value.", "zero_point_term_to_add_eV": {"r²SCAN+rVV10": -0.01}}, {"quantity": "largest rise", "definition": "Each method's own largest rise from one state to a later one, between the reactants and the products, among the states that it calculated. In r²SCAN+rVV10 it's from the surface before the step to the products apart.", "eV": {"r²SCAN+rVV10": 2.21, "HSE06-D3(BJ)": 2.15, "rev-vdW-DF2": 1.87, "RPBE": 1.17, "ωB97M-V": 2.1}, "agreement": "The slab's 4 methods with dispersion span 0.34 eV, or 15% of r²SCAN+rVV10's value.", "zero_point_term_to_add_eV": {"r²SCAN+rVV10": -0.04}}, {"quantity": "reaction energy", "definition": "The energy of the products apart less that of the surface before the step. It's negative where the step releases energy. The surface after is the lowest of 2 relaxed forms.", "eV": {"r²SCAN+rVV10": 2.21, "HSE06-D3(BJ)": 2.15, "rev-vdW-DF2": 1.87, "RPBE": 1.17, "ωB97M-V": 2.1}, "agreement": "The slab's 4 methods with dispersion agree on the sign, and span 0.34 eV, or 15% of r²SCAN+rVV10's value. RPBE, without dispersion, has the same sign as r²SCAN+rVV10.", "zero_point_term_to_add_eV": {"r²SCAN+rVV10": -0.04}}, {"quantity": "reaction energy before anything leaves, for a move to another site", "definition": "The energy of the path's end less that of the surface before the step.", "eV": {"r²SCAN+rVV10": 0.06, "HSE06-D3(BJ)": 0.05, "rev-vdW-DF2": 0.04, "RPBE": 0.04, "ωB97M-V": 0.05}, "agreement": "The slab's 4 methods with dispersion agree on the sign, and span 0.02 eV. RPBE, without dispersion, has the same sign as r²SCAN+rVV10.", "zero_point_term_to_add_eV": {"r²SCAN+rVV10": -0.02}}, {"quantity": "desorption energy of what leaves", "definition": "The energy of the products apart less that of the path's end. It includes the surface's relaxation afterwards, and no barrier to it was searched for.", "eV": {"r²SCAN+rVV10": 2.15, "HSE06-D3(BJ)": 2.1, "rev-vdW-DF2": 1.83, "RPBE": 1.13, "ωB97M-V": 2.05}, "agreement": "The slab's 4 methods with dispersion agree on the sign, and span 0.32 eV, or 15% of r²SCAN+rVV10's value. RPBE, without dispersion, has the same sign as r²SCAN+rVV10.", "zero_point_term_to_add_eV": {"r²SCAN+rVV10": -0.02}}], "notes": ["A separate search over sites and conformers found no product of this equation alone that lies more than 0.05 eV below this path's."], "states": {"about": "All of these are r²SCAN+rVV10's, unless a key names another method. An atom's number is its place in the cell, and a bonded neighbour is any atom within about 1.3 times the sum of the covalent radii, which at a saddle can be a mere contact. Energies count from the surface before the step, with any arriving gas far away. An imaginary wavenumber is from DFT's curvature along a direction that the optimiser's model gave, so its size is a lower limit. Stiff vibrations are the harmonic ones above 1300 cm⁻¹, of the atoms around the reacting bonds alone. A slab's gap and edges are those of the whole thin slab at its k-points, surface states and underside included, so they aren't the material's own. Those points omit Γ, so they can overstate even the slab's gap, and serve only to compare states. Where a molecule has no bound empty level, its LUMO is a state of its box. The dipole is the whole cell's, and is positive where its positive end is on top.", "in_order": [{"state": "the surface before the step", "is": "a minimum", "energy_eV": 0.0, "lengths_Å": {"Ga49–P59": 2.32, "F65–Ga53": 1.97}, "stiff_vibrations_per_cm": [2390], "bonded_neighbours_Å": {"Ga49": "F63 1.74, F61 1.75, F65 1.96, P59 2.32", "Ga53": "F65 1.97, P57 2.30, P47 2.33, P59 2.36", "P59": "H64 1.42, Ga49 2.32, Ga38 2.36, Ga53 2.36", "F65": "Ga49 1.96, Ga53 1.97"}, "bader_charges_e": {"Ga49": 1.82, "Ga53": 1.09, "P59": -0.13, "F65": -0.77}, "gap_eV": {"r²SCAN+rVV10": 1.87, "HSE06-D3(BJ)": 2.31}, "band_edges_from_the_vacuum_eV": {"r²SCAN+rVV10": {"highest_filled": -6.29, "lowest_empty": -4.42}, "HSE06-D3(BJ)": {"highest_filled": -6.55, "lowest_empty": -4.23}}, "dipole_e_Å": -0.29}, {"state": "the path's start", "is": "a minimum", "energy_eV": 0.0, "lengths_Å": {"Ga49–P59": 2.32, "F65–Ga53": 1.97}}, {"state": "the saddle", "is": "a saddle", "energy_eV": 0.6, "lengths_Å": {"Ga49–P59": 2.64, "F65–Ga53": 3.49}, "imaginary_wavenumber_per_cm": 32, "stiff_vibrations_per_cm": [2376], "bonded_neighbours_Å": {"Ga49": "F63 1.78, F61 1.81, F65 1.81, P55 2.61, P59 2.64, P43 2.93", "Ga53": "P57 2.29, P59 2.30, P47 2.32", "P59": "H64 1.42, Ga53 2.30, Ga38 2.34, Ga49 2.64", "F65": "Ga49 1.81"}, "bader_charges_e": {"Ga49": 1.88, "Ga53": 0.86, "P59": -0.03, "F65": -0.78}, "gap_eV": {"r²SCAN+rVV10": 1.88, "HSE06-D3(BJ)": 2.31}, "dipole_e_Å": -0.42, "other_bonds_since_the_reactants": "P43–Ga49 and Ga49–P55 formed"}, {"state": "the path's end", "is": "a minimum", "energy_eV": 0.06, "lengths_Å": {"Ga49–P59": 3.71, "F65–Ga53": 4.8}, "stiff_vibrations_per_cm": [2318], "bonded_neighbours_Å": {"Ga49": "F63 1.75, F65 1.75, F61 1.96, P55 2.33", "Ga53": "P57 2.28, P59 2.30, P47 2.33", "P59": "H64 1.43, Ga53 2.30, Ga38 2.36", "F65": "Ga49 1.75"}, "bader_charges_e": {"Ga49": 1.83, "Ga53": 0.83, "P59": -0.02, "F65": -0.75}, "gap_eV": {"r²SCAN+rVV10": 1.87, "HSE06-D3(BJ)": 2.3}, "dipole_e_Å": -0.29, "other_bonds_since_the_reactants": "Ga49–P55 and Ga51–F61 formed"}, {"state": "the surface after the step", "is": "a minimum", "stiff_vibrations_per_cm": [2303], "bonded_neighbours_Å": {"Ga53": "P57 2.29, P59 2.29, P47 2.32", "P59": "H64 1.43, Ga53 2.29, Ga38 2.36"}, "bader_charges_e": {"Ga53": 0.82, "P59": -0.01}, "gap_eV": {"r²SCAN+rVV10": 1.83, "HSE06-D3(BJ)": 2.27}, "band_edges_from_the_vacuum_eV": {"r²SCAN+rVV10": {"highest_filled": -5.45, "lowest_empty": -3.62}, "HSE06-D3(BJ)": {"highest_filled": -5.68, "lowest_empty": -3.41}}, "dipole_e_Å": 0.28}, {"state": "the leaving gas", "is": "a molecule of GaF₃", "bonded_neighbours_Å": {"Ga49": "F65 1.72, F63 1.72, F61 1.72", "F65": "Ga49 1.72"}, "bader_charges_e": {"Ga49": 2.07, "F65": -0.69}, "homo_lumo_gap_eV": {"r²SCAN+rVV10": 7.08, "HSE06-D3(BJ)": 8.57}}]}, "structures": {"about": "Positions in Å of the reacting groups and the atoms that hold them, with the vacuum along +z. The minima and saddles are r²SCAN+rVV10's. The slab is periodic in its plane, so two bonded atoms may be printed a cell apart.", "the path's start": "Ga38 2.00 2.76 11.87; P43 3.82 -1.18 12.17; P47 -0.01 -1.37 11.97; Ga49 2.46 -0.10 15.38; Ga51 -3.87 0.37 13.53; Ga53 -0.15 0.18 13.70; P55 5.65 1.36 14.01; P57 -1.98 1.50 14.16; P59 1.79 1.52 13.86; F61 3.36 -1.60 15.24; F63 2.59 0.60 16.97; H64 1.29 2.47 14.79; F65 0.64 -0.81 15.21", "the saddle": "Ga38 1.93 2.68 11.96; P43 3.85 -1.21 12.17; P47 0.00 -1.38 11.99; Ga49 3.89 -0.14 14.90; Ga51 -3.82 0.34 13.55; Ga53 -0.06 0.35 13.53; P55 5.70 1.42 13.87; P57 -1.94 1.52 14.14; P59 1.97 1.36 13.90; F61 5.35 -1.19 15.06; F63 3.82 0.92 16.32; H64 1.55 2.35 14.83; F65 2.55 -1.36 15.07", "the path's end": "Ga38 1.91 2.62 12.03; P43 3.88 -1.18 12.17; P47 0.02 -1.36 11.99; Ga49 5.15 -0.09 15.37; Ga51 -3.73 0.17 13.72; Ga53 0.00 0.39 13.52; P55 5.87 1.52 13.85; P57 -1.89 1.49 14.16; P59 2.02 1.37 14.02; F61 6.97 -0.81 15.21; F63 5.09 0.64 16.96; H64 1.36 2.41 14.75; F65 4.07 -1.47 15.26"}, "run_times": ["search for the lowest product with the learned potential PET-MAD and D3(BJ), 5 runs (62 to 66 atoms): 82 to 199 s each on 16 vCPUs (AMD EPYC, Intel Xeon).", "r²SCAN+rVV10 relaxation, with the learned potential PET-MAD choosing the steps, 13 runs (60 to 66 atoms): 43 to 185 s each on 16 vCPUs (AMD EPYC, Intel Xeon).", "r²SCAN+rVV10 single point, with a search for lower electronic states, 17 runs (60 to 66 atoms): 76 to 388 s each on 16 vCPUs (AMD EPYC, Intel Xeon, Intel Xeon Platinum 8488C).", "r²SCAN+rVV10 relaxation of a molecule in the DFT code, with the learned potential PET-MAD choosing the steps, 3 runs (2 to 4 atoms): 11 to 38 s each on 8 vCPUs (AMD EPYC, Intel Xeon).", "r²SCAN+rVV10 single point of a molecule in the DFT code, with a search for lower electronic states, 3 runs (2 to 4 atoms): 17 to 29 s each on 8 vCPUs (AMD EPYC, AMD EPYC 9755).", "relaxations with the learned potential PET-MAD and D3(BJ) (66 atoms): 49 s on 8 vCPUs (Intel Xeon).", "search for the step's paths with the learned potential PET-MAD and D3(BJ) (66 atoms): 612 s on 16 vCPUs (AMD EPYC).", "starts for a second search with the learned potential PET-MAD and D3(BJ) (66 atoms): 73 s on 8 vCPUs (Intel Xeon).", "searches for saddles and their ends with a learned potential, and not DFT (66 atoms): 22 s on one shared H100.", "single points on a second search's paths with the learned potential PET-MAD and D3(BJ) (66 atoms): 27 s on 4 vCPUs (AMD EPYC).", "r²SCAN+rVV10 search for saddles and their ends in the DFT code, with the learned potential PET-MAD choosing the steps (66 atoms): 643 s on 16 vCPUs (AMD EPYC).", "first guesses at the step's saddles with the learned potential PET-MAD and D3(BJ) (66 atoms): 146 s on 16 vCPUs (AMD EPYC).", "relaxations with a learned potential, and not DFT (62 atoms): 3 s on one shared H100.", "checks of the proposed structures with the learned potential PET-MAD and D3(BJ) (66 atoms): 25 s on 8 vCPUs (Intel Xeon).", "rev-vdW-DF2 single point of a molecule in the DFT code, with a search for lower electronic states (4 atoms): 12 s on 8 vCPUs (AMD EPYC).", "RPBE single point of a molecule in the DFT code, with a search for lower electronic states (4 atoms): 8 s on 8 vCPUs (AMD EPYC).", "HSE06-D3(BJ) single point of a molecule in the DFT code, with a search for lower electronic states (4 atoms): 24 s on 8 vCPUs (AMD EPYC).", "ωB97M-V single point of a molecule in the DFT code, with a search for lower electronic states (4 atoms): 30 s on 8 vCPUs (AMD EPYC).", "rev-vdW-DF2 single point, with a search for lower electronic states (66 atoms): 107 s on 16 vCPUs (Intel Xeon).", "RPBE single point, with a search for lower electronic states (66 atoms): 66 s on 16 vCPUs (Intel Xeon).", "HSE06-D3(BJ) single point, with a search for lower electronic states (66 atoms): 21 s on one H100.", "ωB97M-V single point, with a search for lower electronic states (66 atoms): 52 s on one H100.", "rev-vdW-DF2 single points on 3 structures in the DFT code, with a search for lower electronic states (66 atoms): 167 s on 16 vCPUs (AMD EPYC).", "RPBE single points on 3 structures in the DFT code, with a search for lower electronic states (66 atoms): 364 s on 16 vCPUs (AMD EPYC 9755).", "HSE06-D3(BJ) single points on 3 structures in the DFT code, with a search for lower electronic states (66 atoms): 54 s on one H100.", "ωB97M-V single points on 3 structures in the DFT code, with a search for lower electronic states (66 atoms): 154 s on one H100.", "r²SCAN+rVV10 force constants by finite differences in the DFT code, 4 runs (62 to 66 atoms): 627 to 1,025 s each on 16 vCPUs (AMD EPYC, AMD EPYC 9755, Intel Xeon).", "r²SCAN+rVV10 force constants by finite differences in the DFT code (4 atoms): 92 s on 8 vCPUs (AMD EPYC)."]}